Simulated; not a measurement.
{"material": "amorphous Si₅₄Na₃₀B₁₆ oxide", "nominal_atomic_percent": {"B": 6.48, "Na": 12.15, "O": 59.51, "Si": 21.86}, "how_its_cells_were_made": "The learned potential PET-MAD-S 1.6 cooled 6 melts of about 100 atoms (starting temperature 3800 to 4400 K) at 110 to 120 K/ps, with its pressure corrected to DFT's, to 45% of their starting temperature, and then to 300 K in a few ps. VASP, in r²SCAN+rVV10 without spin, then relaxed each glass's atoms and volume at 0 K. Springs kept the hot anions from pairing. So fast a quench leaves more disorder than a real glass has, and the composition may really crystallise or unmix.", "cell": "Number 4 of 6. One cell's values scatter about the glass's.", "atoms_in_the_cell": {"B": 7, "Na": 11, "O": 58, "Si": 21}, "structure": {"method": "A learned potential's quench, last relaxed in r²SCAN+rVV10 by our DFT code.", "cubic_cell_side_angstrom": 11.067, "positions_angstrom": {"B": [[0.44, 2.27, 1.12], [4.91, 7.53, 6.93], [4.99, 3.33, 6.63], [2.7, 3.25, 5.08], [6.85, 3.61, 2.15], [8.98, 4.73, 1.4], [5.35, 8.75, 8.86]], "Na": [[2.58, 9.83, 5.19], [8.13, 7.42, 9.52], [1.69, 6.74, 3.56], [5.63, 3.65, 9.94], [4.86, 4.89, 4.09], [2.45, 4.17, 7.84], [10.93, 7.96, 6.54], [6.74, 1.75, 4.29], [2.51, 8.96, 9.48], [9.58, 2.27, 9.58], [8.41, 5.43, 4.35]], "O": [[11.0, 0.43, 8.91], [4.46, 8.26, 5.87], [10.98, 6.04, 4.77], [1.64, 10.98, 6.87], [9.16, 1.43, 3.58], [1.52, 3.98, 5.6], [10.77, 7.92, 2.15], [2.37, 4.47, 1.28], [10.12, 4.43, 0.69], [3.29, 3.78, 9.88], [8.38, 8.38, 0.97], [10.9, 1.35, 5.62], [4.91, 9.36, 10.01], [10.71, 10.49, 2.81], [0.99, 2.7, 11.01], [6.58, 5.83, 9.28], [6.92, 0.17, 7.21], [8.85, 5.99, 1.97], [5.71, 9.66, 1.44], [2.45, 1.82, 5.15], [8.46, 10.98, 1.58], [10.52, 4.57, 6.97], [9.05, 9.9, 8.18], [7.85, 4.91, 7.06], [5.33, 4.17, 7.66], [6.98, 10.3, 3.82], [3.87, 3.65, 5.93], [3.01, 3.69, 3.72], [3.38, 2.08, 1.6], [9.54, 4.76, 9.27], [9.38, 6.93, 7.74], [8.35, 1.97, 5.97], [5.84, 2.28, 6.35], [6.51, 7.8, 4.15], [5.17, 0.77, 0.11], [10.38, 1.49, 1.11], [5.85, 3.01, 1.34], [5.32, 0.83, 2.76], [5.75, 6.49, 6.74], [9.09, 8.65, 3.9], [7.54, 2.39, 8.59], [7.79, 9.09, 6.06], [8.02, 3.8, 1.42], [1.01, 5.14, 10.13], [4.49, 9.49, 3.71], [6.62, 8.89, 8.36], [7.27, 10.28, 10.52], [6.72, 3.88, 3.43], [0.45, 8.89, 8.66], [1.47, 2.11, 7.72], [3.98, 6.83, 3.67], [10.03, 3.63, 4.64], [0.75, 8.77, 4.48], [10.11, 6.83, 10.88], [9.89, 9.91, 10.62], [4.46, 7.97, 8.19], [0.97, 2.54, 2.36], [2.61, 0.1, 9.46]], "Si": [[5.73, 10.33, 11.02], [9.31, 5.37, 7.72], [7.63, 9.83, 7.48], [2.46, 3.22, 2.31], [4.91, 1.7, 1.42], [8.53, 9.91, 0.38], [9.57, 7.3, 1.27], [10.44, 9.95, 9.05], [6.44, 5.38, 7.8], [10.51, 5.31, 10.43], [10.66, 8.97, 3.44], [7.22, 1.79, 7.19], [4.85, 7.96, 4.28], [1.33, 1.4, 6.23], [1.53, 0.57, 8.47], [7.63, 8.95, 4.48], [9.63, 2.11, 5.0], [9.74, 0.6, 2.32], [2.04, 4.0, 10.78], [5.63, 10.32, 2.91], [0.04, 4.63, 5.44]]}}, "density": {"method": "The volume that VASP's r²SCAN+rVV10 gave after the learned potential's quench.", "known_error": "It was 4% from the measured density (root mean square) in 45 oxide glasses and dense films.", "g_per_cm3": 2.26}, "thermal_conductivity": {"method": "Calculated by the harmonic theory of Allen and Feldman, in r²SCAN+rVV10 without spin, by our plane-wave PAW DFT code. That relaxed the cell's atoms again at its volume, to 0.003 eV/Å, and found its force constants by perturbation theory, at 500 eV and Γ. They were interpolated to 4×4×4 wavevectors, with the long-ranged forces of the Born charges. A mode's diffusivity sums its couplings to the others by the heat flux, and we gave that sum's delta function a Gaussian's standard deviation of 1.4 meV, which is four spacings of the lower half of the modes. The modes have Bose–Einstein statistics, and the structure is frozen at every temperature. Anharmonicity, the long free paths of sound waves, any electrons' heat and a film's interfaces are left out.", "known_error": "It usually reads low, and it failed its check on films. For about 55 bulk oxide glasses at room temperature, it gave a median 0.8 of the measured value, and 0.65 to 1.1 for eight in ten. About a quarter of those were measured as diffusivities, which we multiplied by our own heat capacities. For 19 oxide and nitride films the median was 0.8 too, but that range was 0.5 to 1.6, and it predicted the changes between one laboratory's films no better than assuming none. In–Zn and In–Ga–Zn oxides read 0.45 to 0.75, and no oxide of Hf or Zr could be checked. Other temperatures are nearly unchecked, and the cold values can be much lower still, as Si₃N₄'s was at 100 K.", "at_300_k_w_per_m_k": 0.668, "along_x_y_and_z_at_300_k_w_per_m_k": [0.675, 0.632, 0.697], "by_temperature_w_per_m_k": {"100 K": 0.358, "150 K": 0.479, "200 K": 0.562, "250 K": 0.622, "300 K": 0.668, "400 K": 0.733, "500 K": 0.775, "600 K": 0.803}}, "dielectric_response": {"method": "Perturbation theory in r²SCAN+rVV10 by our DFT code, on a shifted 2×2×2 mesh, with the ions' part from the harmonic modes at Γ. One soft mode can dominate that part in a cell.", "known_error": "These weren't themselves checked against measurements. In 356 oxide cells both constants were a median 2% above those of a method in VASP, whose static constant erred by about 25% against measured oxides. That one was 1.6 to 1.8 times too high for five of nine films with much La or Zr, and only 0.4 to 0.6 of the four highest measured constants, those of Nb₂O₅, SrTa₂O₆, LaLuO₃ and a bismuth borate.", "electronic_dielectric_constant": 2.19, "static_dielectric_constant": 5.06, "mean_born_charges_e": {"B": 2.2, "Na": 1.07, "O": -1.57, "Si": 3.03}}, "run_times": ["r²SCAN+rVV10 relaxation, perturbation theory with a field and Allen–Feldman sums in our DFT code (97 atoms): 396 s on 16 vCPUs (AMD EPYC)."]}